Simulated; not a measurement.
{"material": "amorphous Nb₀.₉Al₀.₁O₂.₄ on GaN", "family": "amorphous insulators on GaN and silicon carbide", "design": {"channel": "GaN", "host": "Nb", "guest": "Al", "share": 0.1, "nitrogen": 0}, "what": "one cell of amorphous Nb₀.₉Al₀.₁O₂.₄", "formula": "Al3Nb27O72", "method": "Quenched from the melt with the learned potential PET-MAD, which also gave the vibrations, and relaxed with its cell in r²SCAN (our DFT code). The gap with vibrations is from one snapshot, so its difference from the gap at rest is noisy. A gap is at Γ. It passes over one filled level for every 20 anions, and up to as many empty ones that are spread over fewer than ten atoms. The number of empty levels that are passed over is 0 in r²SCAN, 0 in HSE06, and in dielectric-dependent PBE0 0 at rest and 1 in the snapshot. So those four gaps may not all end on the same level. With no empty level passed over in each, and the same filled ones, the gaps would be 3.52, 4.54, 5.23 and 4.78 eV. Our DFT code is version 0.2.0, and VASP is version 6.6.1, in our patched build r10. PET-MAD gives forces in two ways, as the gradient of its energy and by a quicker direct prediction, which needn't agree with it. This cell was quenched with the gradient, and the glasses in the method's own check against measurements with the direct forces. The optical permittivity is from r²SCAN in VASP.", "check_against_measurements": {"summary": "Barriers for holes were compared with 18 photoemission values from three groups, mostly of simple oxides on GaN. A change of insulator within one group's values was 0.63 eV off, against 1.03 eV for predicting no change, but among the metal oxides alone it was hardly better than predicting no change. Barriers for electrons failed the same check (1.6 eV off, no better than no change), and oxynitrides, the interface's own dipole and the other properties are unchecked.", "properties": {"barrier for holes": {"bar": "missed, with an error in a change of 0.63 eV, where 0.5 was allowed and predicting no change gives 1.03", "least_change_taken_as_resolved": "0.65 eV"}}, "failed": {"barrier for electrons": "an error in a change of 1.63 eV, against a bar of 0.50 and 1.60 for predicting no change"}}, "known_limit": "Against 12 measured cases on GaN and SiC, ten of this method's conduction edges were within about 0.8 eV, as often high as low. MgO's was about 3 eV too low, and that of an oxide of Al and Ti 1.5 eV too high. So a change in the barrier for electrons between insulators was no better than predicting none.", "caveats": ["By our own rule, a cell is partly crystallised if its cations' strongest Bragg peak is over half a perfect crystal's. Glassy ones have 0.15 to 0.4 of it, and some lie between.", "The hybrid's gaps of these glasses can miss those of real films by about 2 eV either way. Silica's is 9.9 eV against a measured 8.9 (Afanas'ev and Stesmans, 2000), and MgO's barriers on GaN are 2.3 eV for holes and 0.1 for electrons, against a measured 1.2 and 2.8 (Supardan and colleagues, 2019)."], "quench_ps": 13.8, "partly_crystallised": false, "density_g_cm3": 3.864, "optical_permittivity_zz": 4.138, "gap_ev": {"r2scan": 3.518, "hse06": 4.544, "dielectric_dependent_pbe0": 5.233, "dielectric_dependent_pbe0_with_vibrations": 5.022}, "cations": {"Al": {"anions_around": 4.333, "median_bond_angstrom": 1.762}, "Nb": {"anions_around": 5.259, "median_bond_angstrom": 1.919}}, "largest_force_left_ev_angstrom": 0.346, "structure_from_learned_potential": {"lattice_angstrom": [[11.836, 0.0, 0.0], [0.0, 11.836, 0.0], [0.0, 0.0, 11.836]], "sites_fractional": [["O", 0.0927, 0.575, 0.2089], ["O", 0.7428, 0.6408, 0.2674], ["O", 0.4047, 0.2399, 0.5038], ["O", 0.8767, 0.9848, 0.0484], ["Nb", 0.7933, 0.9613, 0.1724], ["O", 0.8843, 0.8435, 0.4931], ["O", 0.1891, 0.9008, 0.6707], ["O", 0.6005, 0.8263, 0.4205], ["O", 0.683, 0.9659, 0.8836], ["Nb", 0.8655, 0.9708, 0.8602], ["Al", 0.4534, 0.2048, 0.3595], ["Nb", 0.3362, 0.2665, 0.6345], ["O", 0.5709, 0.4783, 0.8141], ["O", 0.6589, 0.9079, 0.1082], ["Nb", 0.147, 0.0463, 0.752], ["O", 0.9934, 0.1784, 0.2431], ["O", 0.979, 0.032, 0.409], ["Nb", 0.6561, 0.8346, 0.9523], ["O", 0.0832, 0.1961, 0.7966], ["O", 0.2921, 0.6816, 0.0522], ["O", 0.2072, 0.3705, 0.6086], ["O", 0.5497, 0.2983, 0.9764], ["O", 0.5945, 0.2411, 0.404], ["O", 0.2948, 0.924, 0.06], ["Nb", 0.7072, 0.23, 0.508], ["O", 0.2776, 0.6428, 0.5976], ["Nb", 0.2731, 0.5299, 0.9899], ["Nb", 0.2499, 0.5313, 0.6906], ["O", 0.294, 0.1975, 0.0769], ["O", 0.2016, 0.9946, 0.4418], ["O", 0.6464, 0.7168, 0.8298], ["O", 0.9016, 0.5548, 0.0817], ["O", 0.0196, 0.0444, 0.6272], ["O", 0.4446, 0.2263, 0.7565], ["Nb", 0.103, 0.1046, 0.3545], ["Nb", 0.1328, 0.6139, 0.3529], ["O", 0.5602, 0.6467, 0.6187], ["Al", 0.598, 0.6852, 0.4805], ["Nb", 0.9076, 0.6813, 0.9752], ["Nb", 0.3851, 0.8023, 0.0869], ["O", 0.1516, 0.3538, 0.1935], ["O", 0.5025, 0.6118, 0.3974], ["Nb", 0.9382, 0.4814, 0.7219], ["O", 0.9304, 0.6026, 0.8429], ["O", 0.8365, 0.2759, 0.4191], ["Nb", 0.9776, 0.2285, 0.9086], ["Nb", 0.8394, 0.727, 0.3817], ["Nb", 0.4708, 0.9019, 0.3777], ["Nb", 0.2973, 0.312, 0.2032], ["O", 0.1608, 0.0435, 0.2078], ["O", 0.9273, 0.3632, 0.819], ["O", 0.9681, 0.4029, 0.5868], ["O", 0.2271, 0.0404, 0.8851], ["O", 0.8348, 0.9457, 0.7067], ["O", 0.9191, 0.3966, 0.2503], ["O", 0.0306, 0.7462, 0.0163], ["O", 0.0182, 0.9705, 0.8397], ["O", 0.1296, 0.4877, 0.0007], ["O", 0.4813, 0.0536, 0.3684], ["O", 0.1395, 0.7606, 0.4409], ["O", 0.7628, 0.0793, 0.5363], ["O", 0.6765, 0.309, 0.6278], ["Nb", 0.8927, 0.9877, 0.5583], ["Nb", 0.2053, 0.0718, 0.056], ["O", 0.3527, 0.4679, 0.1267], ["Nb", 0.472, 0.3529, 0.8457], ["O", 0.4143, 0.851, 0.2418], ["O", 0.2515, 0.1344, 0.66], ["O", 0.3822, 0.4203, 0.7017], ["O", 0.8305, 0.8186, 0.9086], ["O", 0.5703, 0.4684, 0.2343], ["O", 0.0681, 0.134, 0.0116], ["O", 0.4938, 0.8181, 0.9742], ["O", 0.3439, 0.3915, 0.9227], ["O", 0.662, 0.4794, 0.05], ["O", 0.8546, 0.1373, 0.882], ["O", 0.4825, 0.2624, 0.2098], ["O", 0.7858, 0.5406, 0.6897], ["O", 0.8485, 0.8435, 0.2621], ["O", 0.7795, 0.0925, 0.2597], ["Nb", 0.2224, 0.8637, 0.5225], ["Nb", 0.0074, 0.4501, 0.1324], ["O", 0.734, 0.2809, 0.1595], ["O", 0.1312, 0.4828, 0.43], ["O", 0.3641, 0.4108, 0.3331], ["O", 0.5015, 0.6627, 0.1566], ["Nb", 0.6514, 0.6045, 0.1468], ["O", 0.2887, 0.5862, 0.8384], ["Nb", 0.4205, 0.5463, 0.2832], ["Nb", 0.645, 0.5935, 0.7359], ["O", 0.091, 0.5381, 0.7101], ["Al", 0.0908, 0.3646, 0.513], ["O", 0.7424, 0.6612, 0.4848], ["O", 0.7295, 0.7027, 0.043], ["O", 0.301, 0.1997, 0.3128], ["O", 0.3804, 0.853, 0.499], ["Nb", 0.8575, 0.2438, 0.2669], ["O", 0.9652, 0.3287, 0.0358], ["O", 0.2886, 0.6369, 0.3062], ["O", 0.1026, 0.2356, 0.4409], ["Nb", 0.5969, 0.3433, 0.1264], ["O", 0.9654, 0.6432, 0.3803]]}, "structure_after_r2scan": {"lattice_angstrom": [[11.574, -0.05, -0.076], [-0.05, 11.082, -0.523], [-0.076, -0.523, 12.561]], "sites_fractional": [["O", 0.1243, 0.5753, 0.226], ["O", 0.7686, 0.6105, 0.2395], ["O", 0.37, 0.2295, 0.5168], ["O", 0.7121, 0.958, 0.0606], ["Nb", 0.6993, 0.9642, 0.2033], ["O", 0.8377, 0.8783, 0.453], ["O", 0.1999, 0.8714, 0.6824], ["O", 0.5768, 0.8182, 0.4351], ["O", 0.6597, 0.9429, 0.8455], ["Nb", 0.8214, 0.9757, 0.8109], ["Al", 0.428, 0.2197, 0.387], ["Nb", 0.3128, 0.2376, 0.6474], ["O", 0.5903, 0.4366, 0.7882], ["O", 0.548, 0.9073, 0.2228], ["Nb", 0.1385, 0.0027, 0.7758], ["O", 0.9729, 0.1792, 0.2352], ["O", 0.9675, 0.0696, 0.4065], ["Nb", 0.6589, 0.8159, 0.9362], ["O", 0.1072, 0.1805, 0.8171], ["O", 0.3255, 0.6748, 0.0779], ["O", 0.1971, 0.3651, 0.6234], ["O", 0.5925, 0.2509, 0.9329], ["O", 0.5763, 0.2656, 0.4341], ["O", 0.3079, 0.9178, 0.0822], ["Nb", 0.7143, 0.2938, 0.4989], ["O", 0.3367, 0.6174, 0.6305], ["Nb", 0.3037, 0.5203, 0.0023], ["Nb", 0.2679, 0.5294, 0.7156], ["O", 0.258, 0.1548, 0.07], ["O", 0.1847, 0.0365, 0.4341], ["O", 0.6336, 0.6821, 0.8365], ["O", 0.951, 0.5992, 0.0832], ["O", 0.0358, 0.9871, 0.5896], ["O", 0.4413, 0.1858, 0.7415], ["Nb", 0.1046, 0.1277, 0.3411], ["Nb", 0.1596, 0.628, 0.3681], ["O", 0.5927, 0.6518, 0.6171], ["Al", 0.6135, 0.6802, 0.4847], ["Nb", 0.9364, 0.7276, 0.9864], ["Nb", 0.4086, 0.8138, 0.1321], ["O", 0.1577, 0.3409, 0.1845], ["O", 0.5405, 0.5686, 0.4023], ["Nb", 0.9637, 0.4986, 0.7401], ["O", 0.9794, 0.6302, 0.8716], ["O", 0.8113, 0.3346, 0.3888], ["Nb", 0.9833, 0.2216, 0.9087], ["Nb", 0.8375, 0.7261, 0.353], ["Nb", 0.4544, 0.9078, 0.3863], ["Nb", 0.3038, 0.2825, 0.1818], ["O", 0.1303, 0.0223, 0.2034], ["O", 0.9583, 0.3686, 0.8191], ["O", 0.9643, 0.4149, 0.6019], ["O", 0.211, 0.9766, 0.8984], ["O", 0.8114, 0.9659, 0.668], ["O", 0.9195, 0.4142, 0.2229], ["O", 0.0453, 0.839, 0.0259], ["O", 0.9902, 0.9521, 0.8048], ["O", 0.1562, 0.4779, 0.0103], ["O", 0.4771, 0.0673, 0.3741], ["O", 0.1677, 0.7836, 0.4536], ["O", 0.7879, 0.1553, 0.5459], ["O", 0.6899, 0.418, 0.602], ["Nb", 0.8921, 0.0143, 0.5266], ["Nb", 0.1628, 0.0185, 0.0589], ["O", 0.3583, 0.4506, 0.1435], ["Nb", 0.4924, 0.3172, 0.8357], ["O", 0.3551, 0.8314, 0.2805], ["O", 0.2305, 0.0926, 0.6575], ["O", 0.3704, 0.3892, 0.732], ["O", 0.8326, 0.8308, 0.8984], ["O", 0.5949, 0.4442, 0.2056], ["O", 0.034, 0.1011, 0.0019], ["O", 0.5242, 0.8073, 0.0182], ["O", 0.3919, 0.3777, 0.9422], ["O", 0.64, 0.4764, 0.0205], ["O", 0.8418, 0.141, 0.8634], ["O", 0.4789, 0.2377, 0.1309], ["O", 0.819, 0.5806, 0.7219], ["O", 0.7971, 0.8481, 0.2493], ["O", 0.7409, 0.1156, 0.2729], ["Nb", 0.2028, 0.9209, 0.5417], ["Nb", 0.03, 0.4664, 0.1318], ["O", 0.7481, 0.2616, 0.1195], ["O", 0.1297, 0.5171, 0.4601], ["O", 0.4104, 0.3603, 0.318], ["O", 0.5195, 0.6568, 0.1887], ["Nb", 0.6613, 0.6019, 0.1297], ["O", 0.3068, 0.5794, 0.8642], ["Nb", 0.4546, 0.5182, 0.2851], ["Nb", 0.6603, 0.5614, 0.7144], ["O", 0.1082, 0.57, 0.7122], ["Al", 0.0885, 0.3894, 0.5251], ["O", 0.7599, 0.6559, 0.4578], ["O", 0.7455, 0.709, 0.041], ["O", 0.2911, 0.1846, 0.2994], ["O", 0.3642, 0.9155, 0.5118], ["Nb", 0.842, 0.2604, 0.2488], ["O", 0.9771, 0.3359, 0.0241], ["O", 0.3189, 0.6034, 0.3393], ["O", 0.0974, 0.2757, 0.4206], ["Nb", 0.6033, 0.3179, 0.0821], ["O", 0.9862, 0.6851, 0.3587]]}, "run_times": ["r²SCAN and HSE06 on the channel's crystal in our DFT code (4 atoms): 11 s on 16 vCPUs (Intel Xeon).", "melt and quench of the insulator on the channel with PET-MAD, 10 runs (279 atoms): 1,308 to 8,307 s each on 16 vCPUs (AMD EPYC).", "r²SCAN relaxation of the stack in our DFT code, 10 runs (369 atoms): 418 to 796 s each on 16 vCPUs (AMD EPYC, Intel Xeon).", "melt, quench and vibrations of the glass with PET-MAD, on its energy's gradient, 6 runs (102 atoms): 2,949 to 3,103 s each on 4 vCPUs (AMD EPYC).", "r²SCAN relaxation of the glass in our DFT code, 6 runs (102 atoms): 189 to 676 s each on 16 vCPUs (AMD EPYC, Intel Xeon).", "levels of the glass in our DFT code, once with HSE06 and twice with dielectric-dependent PBE0, 6 runs (102 atoms): 336 to 571 s each on 16 vCPUs (AMD EPYC, Intel Xeon)."]}